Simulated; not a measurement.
{"subject": "Diffusion of Br along the coincidence interface of Cu(111) with β-Si3N4(0001)", "series": ["Solutes and the host's own atoms diffusing along the coincidence interface of Cu(111) with β-Si3N4(0001), in which the moving element changes", "Diffusion of Br along interfaces of Cu (fcc), in which the liner or cap changes"], "method": "Plane-wave PAW r²SCAN, at a cutoff of 510 eV, with no spin–orbit coupling, zero-point energy, tunnelling or entropy. The periodic cell has 116 sites and one defect, 7.6 Å from its images. Its size is fixed, as are the atoms at its second interface, 14.0 Å away through the Cu and 11.9 Å on the other side. The perfect crystal's cell has 108 sites, and meshes that are about as dense. A learned potential proposed the defect's forms and the hops between them, some of several atoms at once, from 4.5 Å into the Cu, where heights are negative, to 1.0 Å beyond the interface. The guest wasn't tried on the sites of the Si3N4 or inside that, where it may lie lower. An optimiser of ours then relaxed on r²SCAN's forces the forms that might be lowest, and the forms and saddles of the lowest routes, aiming at 0.03 eV/Å, on 6 k-points and with a Gaussian smearing of 0.25 eV. Those runs had no spin. It passed by those of the host's hops that the potential, corrected by the case's DFT results, put about 0.3 eV or more under their route's top. Hops in which atoms pass from site to site in a ring round the cell were left out. Each relaxed hop was traced from end to end, in steps that move no atom by more than about 1 Å, so a short one may have no points but its ends and its top. No frequencies were calculated. Each energy is a single point on 42 k-points, with a search for lower electronic states, extrapolated from a smearing of 0.15 eV. There the program solves a few k-points and interpolates to the rest, and the search's trials take a coarser mesh. The other methods are such single points on r²SCAN's deciding structures, on 42 k-points, scaled to their own volume of Cu: PBEsol (480 eV, lengths × 0.9964) and RPBE (480 eV, lengths × 1.0269). Lengths, charges and moments are r²SCAN's. A route is a chain of hops that carries Br on without end, at least partly along the named direction, and its migration barrier is its highest point over that defect's lowest form. A guest and its vacancy or extra atom travel together, within about half the cell's width, so routes on which they part are left out. Each activation energy counts from the lowest state in its own cell, so where the interface binds the mover it can have a higher one than the crystal and still carry more. An activation energy adds the cost of forming that defect from the lowest state of Br in the same cell, with the host's atoms taken from or given to the perfect crystal.", "known_errors": "In random cases without a gap, a second search, twice as hard and on another potential, changed the easiest direction's value by 0.03 eV on average (2% of the mean value), and by over 0.1 eV in 4 of 32, and the other direction's by 0.02 eV on average (1% of the mean value), and by over 0.1 eV in 3 of 32. In tests, mostly of metals' grain boundaries, a new search in a cell of about twice the area changed the easiest direction's value by 0.15 eV on average (8% of the mean value), and by over 0.1 eV in 7 of 12, and the other direction's by 0.13 eV on average (6% of the mean value), and by over 0.1 eV in 3 of 11. One ordered boundary or interface at 0 K isn't a real one, which is more disordered and has many routes.", "lab_check": "This sort missed its lab check, of activation energies along wires' interfaces. Differences between liners or caps were off by 0.39 eV, or 128% of their measured size. Real liners and caps are often amorphous, and ours are crystals.", "clean_interface": {"method": "r²SCAN", "surface_cells_of_wire_and_partner": [9, 1], "angle_between_their_shortest_lattice_vectors_deg": 0.0, "wire_strain_percent": 0, "partner_principal_strains_percent": [-0.3, -0.3], "wire_thickness_A": 14.0, "partner_thickness_A": 11.8, "wire_atoms_in_a_full_layer": 9, "wire_atoms_added_at_the_interface": -3, "wires_outer_layers": [{"atoms": 6, "spacing_from_the_partners_first_layer_A": 1.36}], "pairs_across_the_interface": {"Cu-N": {"shortest_A": 2.0, "within_2.44_A": {"pairs_per_nm2": 12.0, "mean_A": 2.01}}, "Cu-Si": {"shortest_A": 2.43, "within_2.92_A": {"pairs_per_nm2": 12.0, "mean_A": 2.51}}}, "work_of_parting_one_layer_within_the_wire_J_m2": 2.68, "found_by": "learned potentials' searches over translations and the number of the wire's atoms, with the lowest forms relaxed in r²SCAN. The orientation and termination were chosen, and the interface was kept sharp."}, "doubts": ["Some of these results are doubtful; see the notes after them."], "in_the_perfect_crystal": [{"defect": "Br on a site", "searched": {"PET-MAD": {"starts": 5, "forms": 1}, "r²SCAN": {"forms": 1}}, "forms": [{"form": "A", "Br": {"neighbours_A": {"Cu": [2.64, 2.64, 2.64, 2.64, 2.64, 2.64, 2.64, 2.64, 2.64, 2.64, 2.64, 2.64]}, "next_atom_beyond_those_A": 3.6, "Voronoi_volume_A3": 13.0, "from_the_nearest_Cu_site_A": 0.0, "Bader_charge_e": -0.46}, "over_the_lowest_form_eV": {"r²SCAN": 0.0}}], "lowest_form_over_the_lowest_state_of_Br_here_eV": {"r²SCAN": 0.0, "PBEsol": 0.0, "RPBE": 0.0}}, {"defect": "Br in place of Cu, with one Cu vacancy", "searched": {"PET-MAD": {"starts": 20, "forms": 5, "paths": 9}, "r²SCAN": {"forms": 2, "paths": 2, "further_tops_looked_at": 1}}, "forms": [{"form": "A", "Br": {"neighbours_A": {"Cu": [2.43, 2.43, 2.43, 2.44, 2.69, 2.7]}, "next_atom_beyond_those_A": 3.02, "Voronoi_volume_A3": 15.3, "from_the_nearest_Cu_site_A": 0.75, "Bader_charge_e": -0.44}, "emptiest_Cu_site_before_it_was_emptied": {"neighbours_A": {"Cu": [2.53, 2.53, 2.53, 2.53, 2.53, 2.53, 2.53, 2.53, 2.53, 2.53, 2.53, 2.53]}, "next_atom_beyond_those_A": 3.58, "Voronoi_volume_A3": 11.4}, "nearest_atom_to_that_site_now_A": 1.78, "Br_to_that_A": 1.78, "over_the_lowest_form_eV": {"r²SCAN": 0.0}}, {"form": "B", "Br": {"neighbours_A": {"Cu": [2.63, 2.63, 2.63, 2.63, 2.63, 2.63, 2.63, 2.64, 2.64, 2.64, 2.66, 2.66]}, "next_atom_beyond_those_A": 3.58, "Voronoi_volume_A3": 13.0, "from_the_nearest_Cu_site_A": 0.01, "Bader_charge_e": -0.46}, "emptiest_Cu_site_before_it_was_emptied": {"neighbours_A": {"Cu": [2.53, 2.53, 2.53, 2.53, 2.53, 2.53, 2.53, 2.53, 2.53, 2.53, 2.53, 2.53]}, "next_atom_beyond_those_A": 3.58, "Voronoi_volume_A3": 11.4}, "nearest_atom_to_that_site_now_A": 2.41, "Br_to_that_A": 4.37, "over_the_lowest_form_eV": {"r²SCAN": 0.77}}], "lowest_form_over_the_lowest_state_of_Br_here_eV": {"r²SCAN": 0.37, "PBEsol": 0.56, "RPBE": 0.32}, "main_hops": [{"hop": 1, "between_forms": ["A", "A"], "atoms_that_move_A": [["Br", 1.03]], "Br_at_the_top": {"neighbours_A": {"Cu": [2.4, 2.4, 2.4, 2.41]}, "next_atom_beyond_those_A": 2.84, "Voronoi_volume_A3": 15.7, "Bader_charge_e": -0.44}, "top_over_its_two_ends_eV": {"r²SCAN": [0.02, 0.02]}, "top_over_the_lowest_form_eV": {"r²SCAN": 0.02}}, {"hop": 2, "between_forms": ["A", "B"], "atoms_that_move_A": [["Cu", 2.42]], "Cu_at_the_top": {"neighbours_A": {"Cu": [2.32, 2.34, 2.36, 2.38]}, "next_atom_beyond_those_A": 2.63, "Voronoi_volume_A3": 14.4, "Bader_charge_e": 0.08}, "top_over_its_two_ends_eV": {"r²SCAN": [1.07, 0.3]}, "top_over_the_lowest_form_eV": {"r²SCAN": 1.07}}], "lowest_route_in_any_direction": {"hops_in_a_repeat": 7, "repeat_A": 2.53, "highest_hop": 2, "migration_barrier_eV": {"r²SCAN": 1.07, "PBEsol": 1.03, "RPBE": 0.93}}}, {"defect": "Br as an interstitial, or on a site beside an interstitial Cu atom", "not_calculated": "The learned potential put this defect's forms, and any routes that it found, over 1 eV above another's."}], "at_the_interface": [{"defect": "Br on a site", "searched": {"PET-MAD": {"starts": 21, "forms": 5}, "r²SCAN": {"forms": 2}}, "forms": [{"form": "A", "Br": {"height_A": -2.3, "neighbours_A": {"Cu": [2.41, 2.43, 2.59, 2.62, 2.65, 2.85, 2.88, 2.88]}, "next_atom_beyond_those_A": 3.03, "Voronoi_volume_A3": 15.6, "from_the_nearest_Cu_site_A": 0.61, "Bader_charge_e": -0.45}, "over_the_lowest_form_eV": {"r²SCAN": 0.0}}], "lowest_form_over_the_lowest_state_of_Br_here_eV": {"PBEsol": 0.0}}, {"defect": "Br in place of Cu, with one Cu vacancy", "searched": {"PET-MAD": {"starts": 102, "forms": 59, "paths": 182}, "r²SCAN": {"forms": 11, "paths": 12, "further_tops_looked_at": 4}}, "forms": [{"form": "A", "Br": {"height_A": -0.93, "neighbours_A": {"Si": [2.31], "Cu": [2.4, 2.5, 2.53]}, "next_atom_beyond_those_A": 2.9, "Voronoi_volume_A3": 17.4, "from_the_nearest_Cu_site_A": 1.21, "Bader_charge_e": -0.62}, "emptiest_Cu_site_before_it_was_emptied": {"height_A": -0.68, "neighbours_A": {"N": [2.0]}, "next_atom_beyond_those_A": 2.41, "Voronoi_volume_A3": 12.2}, "nearest_atom_to_that_site_now_A": 1.49, "Br_to_that_A": 1.49, "over_the_lowest_form_eV": {"r²SCAN": 0.0}}, {"form": "B", "Br": {"height_A": -2.38, "neighbours_A": {"Cu": [2.33, 2.45, 2.54]}, "next_atom_beyond_those_A": 2.96, "Voronoi_volume_A3": 18.5, "from_the_nearest_Cu_site_A": 1.13, "Bader_charge_e": -0.45}, "emptiest_Cu_site_before_it_was_emptied": {"height_A": -2.75, "neighbours_A": {"Cu": [2.49, 2.49, 2.51, 2.51, 2.51, 2.51, 2.51, 2.51, 2.52, 2.56]}, "next_atom_beyond_those_A": 3.47, "Voronoi_volume_A3": 13.0}, "nearest_atom_to_that_site_now_A": 1.5, "Br_to_that_A": 1.5, "over_the_lowest_form_eV": {"r²SCAN": 0.02}}, {"form": "C", "Br": {"height_A": -0.98, "neighbours_A": {"Cu": [2.38, 2.39, 2.52, 2.62, 2.63, 2.64], "N": [2.72]}, "next_atom_beyond_those_A": 3.09, "Voronoi_volume_A3": 16.2, "from_the_nearest_Cu_site_A": 0.64, "Bader_charge_e": -0.39}, "emptiest_Cu_site_before_it_was_emptied": {"height_A": -0.68, "neighbours_A": {"N": [2.01]}, "next_atom_beyond_those_A": 2.46, "Voronoi_volume_A3": 12.8}, "nearest_atom_to_that_site_now_A": 2.0, "Br_to_that_A": 2.23, "over_the_lowest_form_eV": {"r²SCAN": 0.95}}, {"form": "D", "Br": {"height_A": -0.98, "neighbours_A": {"Cu": [2.34, 2.43, 2.5, 2.5, 2.7, 2.84], "N": [2.73]}, "next_atom_beyond_those_A": 3.04, "Voronoi_volume_A3": 16.2, "from_the_nearest_Cu_site_A": 0.49, "Bader_charge_e": -0.37}, "emptiest_Cu_site_before_it_was_emptied": {"height_A": -0.68, "neighbours_A": {"N": [2.01]}, "next_atom_beyond_those_A": 2.46, "Voronoi_volume_A3": 12.8}, "nearest_atom_to_that_site_now_A": 2.14, "Br_to_that_A": 2.33, "over_the_lowest_form_eV": {"r²SCAN": 1.08}}, {"form": "E", "Br": {"height_A": -0.88, "neighbours_A": {"Si": [2.31], "Cu": [2.36, 2.38]}, "next_atom_beyond_those_A": 2.68, "Voronoi_volume_A3": 16.8, "from_the_nearest_Cu_site_A": 1.06, "Bader_charge_e": -0.6}, "emptiest_Cu_site_before_it_was_emptied": {"height_A": -0.68, "neighbours_A": {"N": [2.0]}, "next_atom_beyond_those_A": 2.41, "Voronoi_volume_A3": 12.2}, "nearest_atom_to_that_site_now_A": 2.07, "Br_to_that_A": 3.44, "host_atoms_well_off_their_sites": 1, "over_the_lowest_form_eV": {"r²SCAN": 1.12}}], "lowest_form_over_the_lowest_state_of_Br_here_eV": {"r²SCAN": 0.0, "PBEsol": 0.12, "RPBE": 0.0}, "main_hops": [{"hop": 1, "between_forms": ["C", "D"], "atoms_that_move_A": [["Br", 1.83]], "Br_at_the_top": {"height_A": -0.98, "neighbours_A": {"Cu": [2.31, 2.44, 2.48, 2.5]}, "next_atom_beyond_those_A": 2.82, "Voronoi_volume_A3": 16.4, "Bader_charge_e": -0.37}, "top_over_its_two_ends_eV": {"r²SCAN": [0.17, 0.04]}, "top_over_the_lowest_form_eV": {"r²SCAN": 1.12}}, {"hop": 2, "between_forms": ["A", "E"], "atoms_that_move_A": [["Cu", 2.99]], "Cu_at_the_top": {"height_A": -0.51, "neighbours_A": {"Cu": [2.33, 2.5, 2.66, 2.81], "N": [2.35, 2.52, 2.94], "Br": [2.52], "Si": [2.8, 2.87]}, "next_atom_beyond_those_A": 3.36, "Voronoi_volume_A3": 15.0, "Bader_charge_e": 0.41}, "top_over_its_two_ends_eV": {"r²SCAN": [1.49, 0.37]}, "top_over_the_lowest_form_eV": {"r²SCAN": 1.49}}], "lowest_route_along_[-101]": {"highest_hop": 2, "migration_barrier_eV": {"r²SCAN": 1.49, "PBEsol": 1.58, "RPBE": 1.44}}, "lowest_route_along_[1-21]": {"highest_hop": 2, "migration_barrier_eV": {"r²SCAN": 1.49, "PBEsol": 1.58, "RPBE": 1.44}}}, {"defect": "Br as an interstitial, or on a site beside an interstitial Cu atom", "searched": {"PET-MAD": {"starts": 173, "forms": 33, "paths": 548}, "r²SCAN": {"forms": 9, "paths": 11, "further_tops_looked_at": 35}}, "forms": [{"form": "A", "Br": {"height_A": -0.82, "neighbours_A": {"Si": [2.33], "Cu": [2.38, 2.38]}, "next_atom_beyond_those_A": 2.71, "Voronoi_volume_A3": 16.4, "from_the_nearest_Cu_site_A": 0.83, "Bader_charge_e": -0.6}, "Cu_atom_farthest_off_a_site": {"height_A": -1.21, "neighbours_A": {"N": [2.16], "Si": [2.24], "Cu": [2.3, 2.35, 2.43, 2.44, 2.58, 2.59, 2.63]}, "next_atom_beyond_those_A": 2.99, "Voronoi_volume_A3": 11.9, "from_the_nearest_Cu_site_A": 1.83}, "Br_to_that_A": 3.44, "host_atoms_well_off_their_sites": 1, "over_the_lowest_form_eV": {"r²SCAN": 0.0}}, {"form": "B", "Br": {"height_A": -0.98, "neighbours_A": {"Si": [2.28], "Cu": [2.53, 2.54, 2.6, 2.6]}, "next_atom_beyond_those_A": 2.97, "Voronoi_volume_A3": 17.6, "from_the_nearest_Cu_site_A": 1.29, "Bader_charge_e": -0.66}, "Cu_atom_farthest_off_a_site": {"height_A": -1.19, "neighbours_A": {"N": [2.16], "Si": [2.26], "Cu": [2.31, 2.41, 2.42, 2.47, 2.48, 2.48]}, "next_atom_beyond_those_A": 2.8, "Voronoi_volume_A3": 11.7, "from_the_nearest_Cu_site_A": 1.89}, "Br_to_that_A": 3.01, "host_atoms_well_off_their_sites": 2, "over_the_lowest_form_eV": {"r²SCAN": 0.47}}, {"form": "C", "Br": {"height_A": -0.86, "neighbours_A": {"Si": [2.29], "Cu": [2.36, 2.4]}, "next_atom_beyond_those_A": 2.66, "Voronoi_volume_A3": 15.3, "from_the_nearest_Cu_site_A": 0.8, "Bader_charge_e": -0.64}, "Cu_atom_farthest_off_a_site": {"height_A": -1.23, "neighbours_A": {"N": [2.1], "Si": [2.23], "Cu": [2.28, 2.31, 2.44, 2.47, 2.57, 2.61]}, "next_atom_beyond_those_A": 2.96, "Voronoi_volume_A3": 12.1, "from_the_nearest_Cu_site_A": 1.87}, "Br_to_that_A": 3.67, "host_atoms_well_off_their_sites": 1, "over_the_lowest_form_eV": {"r²SCAN": 0.51}}, {"form": "D", "Br": {"height_A": -1.19, "neighbours_A": {"Si": [2.32], "Cu": [2.32, 2.39, 2.42, 2.49, 2.57], "N": [2.75]}, "next_atom_beyond_those_A": 2.91, "Voronoi_volume_A3": 13.7, "from_the_nearest_Cu_site_A": 1.89, "Bader_charge_e": -0.64}, "over_the_lowest_form_eV": {"r²SCAN": 0.9}}, {"form": "E", "Br": {"height_A": -0.89, "neighbours_A": {"Si": [2.32], "Cu": [2.52, 2.53, 2.53, 2.77, 2.81], "N": [2.96, 3.0]}, "next_atom_beyond_those_A": 3.14, "Voronoi_volume_A3": 16.7, "from_the_nearest_Cu_site_A": 0.99, "Bader_charge_e": -0.64}, "Cu_atom_farthest_off_a_site": {"height_A": 0.71, "neighbours_A": {"N": [2.08, 2.17, 2.22], "Cu": [2.38, 2.48], "Si": [2.63, 2.64]}, "next_atom_beyond_those_A": 2.73, "Voronoi_volume_A3": 13.8, "from_the_nearest_Cu_site_A": 1.93}, "Br_to_that_A": 3.25, "host_atoms_well_off_their_sites": 2, "over_the_lowest_form_eV": {"r²SCAN": 0.95}}], "main_hops": [{"hop": 1, "between_forms": ["E", "D"], "atoms_that_move_A": [["Cu", 2.33], ["Cu", 2.24], ["Cu", 2.09], ["Br", 1.15]], "Br_at_the_top": {"height_A": -0.93, "neighbours_A": {"Si": [2.28], "Cu": [2.35, 2.4, 2.42]}, "next_atom_beyond_those_A": 2.76, "Voronoi_volume_A3": 15.2, "Bader_charge_e": -0.64}, "top_over_its_two_ends_eV": {"r²SCAN": [0.27, 0.32]}, "top_over_the_lowest_form_eV": {"r²SCAN": 1.22}}, {"hop": 2, "between_forms": ["C", "B"], "atoms_that_move_A": [["Cu", 2.51], ["Cu", 2.25], ["Cu", 0.8]], "Cu_at_the_top": {"height_A": -0.09, "neighbours_A": {"N": [2.11, 2.27], "Cu": [2.32, 2.35], "Br": [2.38]}, "next_atom_beyond_those_A": 2.65, "Voronoi_volume_A3": 12.6, "Bader_charge_e": 0.48}, "top_over_its_two_ends_eV": {"r²SCAN": [0.77, 0.81]}, "top_over_the_lowest_form_eV": {"r²SCAN": 1.28}}], "lowest_route_along_[-101]": {"hops_in_a_repeat": 18, "repeat_A": {"[-101]": 3.79, "[1-21]": 6.57}, "highest_hop": 2, "migration_barrier_eV": {"r²SCAN": 1.28, "PBEsol": 1.4, "RPBE": 1.11}}, "lowest_route_along_[1-21]": {"hops_in_a_repeat": 18, "repeat_A": {"[-101]": 3.79, "[1-21]": 6.57}, "highest_hop": 2, "migration_barrier_eV": {"r²SCAN": 1.28, "PBEsol": 1.4, "RPBE": 1.11}}}], "result": {"in the perfect crystal": {"carried_in_r²SCAN_by": "Br in place of Cu, with one Cu vacancy", "activation_energy_eV": {"r²SCAN": 1.44, "PBEsol": 1.59, "RPBE": 1.25}}, "along [-101]": {"carried_in_r²SCAN_by": "Br in place of Cu, with one Cu vacancy", "activation_energy_eV": {"r²SCAN": 1.49, "PBEsol": 1.7, "RPBE": 1.44}}, "along [1-21]": {"carried_in_r²SCAN_by": "Br in place of Cu, with one Cu vacancy", "activation_energy_eV": {"r²SCAN": 1.49, "PBEsol": 1.7, "RPBE": 1.44}}, "segregation_energy_eV_negative_if_bound": {"r²SCAN": -1.55, "PBEsol": -1.33, "RPBE": -1.56}, "easiest_top_over_the_lowest_state_in_the_perfect_crystal_eV": {"r²SCAN": -0.06, "PBEsol": 0.36, "RPBE": -0.12}, "easiest_direction_less_the_perfect_crystal_eV": {"r²SCAN": 0.04, "PBEsol": 0.1, "RPBE": 0.19}, "agreement": "In PBEsol and RPBE the activation energy is higher along the interface. In r²SCAN the difference is within 0.05 eV of zero. They span 0.15 eV, or 79% of the largest.", "with_the_segregation_energy_counted": {"about": "That difference plus the segregation energy is the change in the activation energy of the flux of Br, while it's dilute and in equilibrium with the perfect crystal. A strongly bound one soon fills its sites, and then gains less.", "easiest_direction_less_the_perfect_crystal_eV": {"r²SCAN": -1.5, "PBEsol": -1.23, "RPBE": -1.37}, "agreement": "The methods agree on the sign. In r²SCAN, PBEsol and RPBE that flux has a lower activation energy along the interface. They span 0.27 eV, or 18% of the largest."}, "log10_rates": {"about": "The common logarithm of (kT/h) exp(−E/kT), per second, with that activation energy as E. The prefactor is assumed, and entropies and correlation are left out, so it may be off by a few powers of ten.", "at_100_C": {"easiest direction": {"r²SCAN": -7.2, "PBEsol": -10.1, "RPBE": -6.6, "spread": 3.5}, "perfect crystal": {"r²SCAN": -6.6, "PBEsol": -8.6, "RPBE": -4.0, "spread": 4.6}}, "at_400_C": {"easiest direction": {"r²SCAN": 2.0, "PBEsol": 0.4, "RPBE": 2.4, "spread": 2.0}, "perfect crystal": {"r²SCAN": 2.4, "PBEsol": 1.2, "RPBE": 3.8, "spread": 2.6}}}}, "structures": {"of": "Br in place of Cu, with one Cu vacancy, at the interface, relaxed in r²SCAN", "cell_A": [[7.5849, 0.0, 0.0], [-3.7924, 6.5687, 0.0], [0.0, 0.0, 25.8632]], "interface_at_z_A": 12.93, "symbols": "Si Si Si N N N N Si Si Si N N N N Cu Cu Cu Cu Cu Cu Cu Cu Cu Si Si Si N N N N Si Si Si N N N N Si Si Si N N N N Si Si Si N N N N Si Si Si N N N N Si Si Si N N N N Cu Cu Cu Cu Cu Cu Cu Cu Cu Cu Cu Cu Cu Cu Cu Cu Cu Cu Cu Cu Cu Cu Cu Cu Cu Cu Cu Cu Cu Cu Cu Cu Cu Cu Cu Cu Cu Cu Cu Cu Cu Cu Cu Cu Cu Cu Cu Cu Cu Br", "lowest_form_A": [[0.22, 2.67, 22.4], [1.38, 5.42, 22.4], [-1.58, 5.06, 22.4], [0.01, 4.39, 22.44], [6.22, 1.98, 22.35], [2.78, 4.4, 22.35], [2.4, 0.21, 22.35], [3.6, 3.95, 23.8], [2.38, 1.15, 23.8], [5.42, 1.49, 23.8], [3.8, 2.2, 23.8], [-2.41, 4.61, 23.84], [1.02, 2.18, 23.84], [1.41, 6.37, 23.84], [2.53, 3.04, 25.83], [1.3, 5.21, 25.47], [3.7, 0.68, 25.83], [5.16, 2.87, 25.83], [3.75, 5.14, 25.85], [6.37, 0.77, 25.85], [0.07, 2.86, 25.47], [-1.35, 5.09, 25.47], [1.28, 0.68, 25.85], [0.13, 2.76, 13.82], [1.34, 5.51, 13.68], [-1.67, 5.09, 13.65], [-0.04, 4.43, 13.56], [6.22, 1.98, 13.64], [2.75, 4.58, 13.7], [2.45, 0.17, 13.68], [3.56, 3.97, 15.08], [2.42, 1.15, 15.06], [5.34, 1.56, 15.09], [3.76, 2.25, 14.99], [-2.42, 4.6, 15.14], [1.02, 2.21, 15.15], [1.33, 6.42, 15.16], [0.19, 2.69, 16.6], [1.37, 5.44, 16.58], [-1.59, 5.09, 16.57], [-0.0, 4.4, 16.55], [6.19, 1.99, 16.56], [2.77, 4.43, 16.57], [2.37, 0.25, 16.56], [3.59, 3.93, 18.01], [2.4, 1.18, 18.01], [5.37, 1.53, 18.02], [3.78, 2.22, 18.0], [-2.42, 4.63, 18.02], [1.0, 2.19, 18.04], [1.4, 6.38, 18.04], [0.2, 2.68, 19.49], [1.38, 5.43, 19.48], [-1.58, 5.08, 19.48], [0.0, 4.4, 19.48], [6.2, 1.98, 19.47], [2.79, 4.41, 19.47], [2.39, 0.23, 19.46], [3.6, 3.92, 20.91], [2.41, 1.17, 20.91], [5.38, 1.51, 20.91], [3.79, 2.2, 20.94], [-2.41, 4.62, 20.93], [1.01, 2.19, 20.93], [1.4, 6.36, 20.93], [3.81, 2.18, 1.97], [2.51, 4.4, 1.96], [1.27, 6.54, 1.93], [-1.2, 2.2, 1.95], [-2.5, 4.37, 1.93], [0.02, -0.01, 2.0], [1.28, 2.19, 1.94], [0.02, 4.37, 1.66], [-1.25, 6.51, 1.95], [5.09, 1.43, 3.99], [3.82, 3.64, 3.99], [2.54, 5.82, 4.0], [0.03, 1.44, 4.01], [-1.22, 3.64, 3.95], [-2.5, 5.81, 4.0], [2.55, 1.42, 3.98], [1.27, 3.63, 3.95], [0.03, 5.79, 3.95], [0.03, 2.88, 6.03], [-1.22, 5.07, 6.02], [1.29, 0.69, 6.04], [2.56, 2.88, 6.02], [1.29, 5.07, 6.03], [3.83, 0.68, 6.03], [5.1, 2.88, 6.02], [3.83, 5.08, 6.05], [6.36, 0.69, 6.06], [1.3, 2.13, 8.06], [0.04, 4.33, 8.07], [2.56, -0.08, 8.07], [3.85, 2.15, 8.06], [2.59, 4.33, 8.08], [5.1, -0.05, 8.08], [6.36, 2.13, 8.11], [-2.48, 4.33, 8.06], [0.05, -0.06, 8.14], [2.64, 1.34, 10.01], [1.31, 3.65, 10.02], [0.06, 5.77, 10.13], [5.08, 1.4, 10.2], [3.88, 3.6, 10.15], [2.57, 5.78, 10.18], [0.01, 1.36, 10.16], [-1.22, 3.6, 10.11], [-2.46, 5.75, 10.23], [6.15, 0.55, 12.21], [5.23, 3.0, 12.2], [3.9, 5.02, 12.22], [3.72, 0.5, 12.22], [1.48, 2.31, 12.0]], "top_of_the_easiest_route_A": [[0.22, 2.67, 22.4], [1.38, 5.42, 22.4], [-1.58, 5.06, 22.4], [0.01, 4.39, 22.44], [6.22, 1.98, 22.35], [2.78, 4.4, 22.35], [2.4, 0.21, 22.35], [3.6, 3.95, 23.8], [2.38, 1.15, 23.8], [5.42, 1.49, 23.8], [3.8, 2.2, 23.8], [-2.41, 4.61, 23.84], [1.02, 2.18, 23.84], [1.41, 6.37, 23.84], [2.53, 3.04, 25.83], [1.3, 5.21, 25.47], [3.7, 0.68, 25.83], [5.16, 2.87, 25.83], [3.75, 5.14, 25.85], [6.37, 0.77, 25.85], [0.07, 2.86, 25.47], [-1.35, 5.09, 25.47], [1.28, 0.68, 25.85], [0.14, 2.8, 13.86], [1.32, 5.55, 13.65], [-1.68, 5.1, 13.65], [-0.06, 4.46, 13.6], [6.33, 1.92, 13.67], [2.77, 4.68, 13.69], [2.33, 0.22, 13.62], [3.55, 4.0, 15.06], [2.43, 1.18, 15.05], [5.38, 1.57, 15.08], [3.78, 2.27, 14.94], [-2.42, 4.61, 15.14], [1.06, 2.27, 15.17], [1.29, 6.44, 15.15], [0.2, 2.7, 16.61], [1.36, 5.46, 16.57], [-1.59, 5.11, 16.57], [-0.01, 4.41, 16.56], [6.2, 1.99, 16.56], [2.77, 4.45, 16.56], [2.37, 0.26, 16.54], [3.58, 3.94, 18.0], [2.41, 1.19, 18.0], [5.37, 1.54, 18.01], [3.79, 2.23, 17.98], [-2.42, 4.65, 18.02], [1.01, 2.2, 18.04], [1.39, 6.39, 18.03], [0.2, 2.69, 19.49], [1.38, 5.43, 19.48], [-1.59, 5.09, 19.47], [-0.0, 4.4, 19.48], [6.2, 1.98, 19.47], [2.78, 4.42, 19.46], [2.39, 0.24, 19.46], [3.6, 3.92, 20.91], [2.41, 1.17, 20.91], [5.38, 1.51, 20.91], [3.79, 2.2, 20.93], [-2.41, 4.63, 20.92], [1.01, 2.19, 20.93], [1.4, 6.36, 20.93], [3.82, 2.17, 1.98], [2.52, 4.39, 1.96], [1.28, 6.54, 1.93], [-1.2, 2.19, 1.96], [-2.49, 4.36, 1.94], [0.02, -0.01, 2.0], [1.29, 2.18, 1.94], [0.02, 4.36, 1.67], [-1.25, 6.5, 1.95], [5.11, 1.42, 4.0], [3.83, 3.62, 4.0], [2.56, 5.81, 4.01], [0.04, 1.42, 4.02], [-1.21, 3.62, 3.96], [-2.49, 5.79, 4.01], [2.56, 1.41, 4.0], [1.28, 3.62, 3.96], [0.04, 5.78, 3.95], [0.05, 2.87, 6.04], [-1.21, 5.05, 6.02], [1.3, 0.67, 6.06], [2.57, 2.86, 6.03], [1.31, 5.05, 6.04], [3.84, 0.66, 6.04], [5.11, 2.86, 6.03], [3.84, 5.07, 6.06], [6.38, 0.67, 6.08], [1.32, 2.11, 8.07], [0.04, 4.31, 8.07], [2.57, -0.1, 8.09], [3.86, 2.1, 8.06], [2.62, 4.32, 8.1], [5.13, -0.1, 8.11], [6.37, 2.11, 8.11], [-2.46, 4.32, 8.07], [0.06, -0.08, 8.18], [2.64, 1.31, 10.05], [1.33, 3.68, 10.0], [0.07, 5.75, 10.14], [5.12, 1.3, 10.18], [3.93, 3.5, 10.11], [2.63, 5.79, 10.36], [0.03, 1.39, 10.15], [-1.22, 3.59, 10.12], [-2.46, 5.74, 10.3], [7.9, 0.4, 12.43], [5.34, 2.64, 12.15], [4.04, 4.65, 12.22], [3.86, 0.44, 12.23], [1.62, 2.52, 12.04]]}, "notes_on_the_results": {"doubts": ["For Br as an interstitial, or on a site beside an interstitial Cu atom, at the interface: in this narrow cell it can travel through its periodic image, by a closed row of displaced atoms or by leaving a part of itself behind, which is no lone defect's route. Such forms, and the hops whose proposed paths do so, were set aside. "]}, "run_times": ["search for forms and paths on the learned potential PET-MAD, 32 runs (107 to 117 atoms): 2 to 3,303 s each on 8 vCPUs (AMD EPYC, Intel Xeon).", "search for forms and paths on the learned potential PET-MAD, 3 runs (115 to 117 atoms): 939 to 1,981 s each on 16 vCPUs (AMD EPYC, Intel Xeon).", "force constants on the learned potential PET-MAD, from which DFT's optimiser starts, 18 runs (115 to 117 atoms): 33 to 217 s each on 8 vCPUs (AMD EPYC, Intel Xeon).", "r²SCAN relaxations of forms, paths and saddles in the DFT code, 31 runs (115 to 117 atoms): 9 to 112 s each on one H100.", "r²SCAN single point, with a search for lower electronic states, in the DFT code, 21 runs (107 to 117 atoms): 30 to 47 s each on one H100.", "PBEsol stresses of the perfect crystal, for its lattice, in the DFT code (1 atoms): 4 s on 16 vCPUs (AMD EPYC).", "PBEsol single point, with a search for lower electronic states, in the DFT code, 11 runs (107 to 117 atoms): 20 to 29 s each on one H100.", "RPBE stresses of the perfect crystal, for its lattice, in the DFT code (1 atoms): 5 s on 16 vCPUs (AMD EPYC).", "RPBE single point, with a search for lower electronic states, in the DFT code, 11 runs (107 to 117 atoms): 19 to 31 s each on one H100.", "r²SCAN single point, with a search for lower electronic states, in the DFT code (116 atoms): 39 s on one H200.", "PBEsol single point, with a search for lower electronic states, in the DFT code (116 atoms): 24 s on one H200.", "RPBE single point, with a search for lower electronic states, in the DFT code (116 atoms): 19 s on one H200.", "r²SCAN relaxations of forms, paths and saddles in the DFT code, 5 runs (107 to 108 atoms): 195 to 610 s each on 8 vCPUs (AMD EPYC 9755)."]}